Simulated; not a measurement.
{"formula": "Rb4Hf5O12", "space_group": "P-3m1", "property": "effective masses", "method": {"name": "r²SCAN without spin–orbit coupling or phonons, as the bare bands' conductivity masses, averaged over each edge's carriers at 300 K", "program": "The DFT code and BoltzTraP2 26.3.1", "known_error": "In our tests against HSE06 with spin–orbit coupling, r²SCAN's mean masses were 8% off for the electrons of 12 semiconductors and 13% off for the holes of nine, which were mostly too light."}, "notes": ["A carrier's mass is the harmonic mean over directions.", "The distance to the next band is the least at one k-point, among the states within 0.1 eV of the edge.", "A density-of-states mass gives the effective density of states at 300 K, and can lie under the conductivity mass where a band isn't parabolic.", "Values are capped at 50 mₑ. A heavier mass is only rough, and the interpolation's noise can make it far too light.", "The remaining notes are on the crystal's structure and ground state.", "The gap in r²SCAN is typically 20 to 30% too narrow, by our tests."], "values": {"electron_mass_mₑ": 1.6, "electron_masses_by_direction_mₑ": {"in the ab plane": 1.6, "along c": 1.5}, "electron_density_of_states_mass_mₑ": 1.3, "effective_density_of_conduction_states_at_300_K_per_cm3": 3.8e+19, "conduction_bottom_at": "Γ", "distance_to_the_next_conduction_band_eV": 0.38, "hole_mass_mₑ": 2.4, "hole_masses_by_direction_mₑ": {"in the ab plane": 1.6, "along c": "over 50"}, "hole_density_of_states_mass_mₑ": 2.9, "effective_density_of_valence_states_at_300_K_per_cm3": 1.2e+20, "valence_top_at": "Γ", "distance_to_the_next_valence_band_eV": 0.07}, "structure": {"cell": {"a": 5.85, "c": 10.396}, "sites": [["Rb", "2c", 0, 0, 0.3324], ["Rb", "2d", "1/3", "2/3", 0.1207], ["Hf", "1a", 0, 0, 0], ["Hf", "2d", "1/3", "2/3", 0.4772], ["Hf", "2d", "1/3", "2/3", 0.7853], ["O", "6i", 0.1655, 0.8345, 0.8793], ["O", "6i", 0.49, 0.51, 0.6218]], "relaxed_in": "r²SCAN", "starting_structure": "a calculated one from the Open Quantum Materials Database"}, "ground_state": {"method": "r²SCAN", "program": "dft", "energy_above_hull_meV_per_atom": 0, "magnetic_order": "none"}, "notes_on_the_results": {"notes": ["Holes, whose edge lies at Γ: 1.61 mₑ in the ab plane and 88 along c, with a harmonic mean of 2.40. Their density-of-states mass, with all bands and valleys, is 2.90 mₑ. At the edge's own wavevector, the next band lies 0.21 eV lower. Among the states within 0.1 eV of the edge, that vertical distance falls to about 0.07 eV."]}, "run_times": {"this_property": ["r²SCAN single point with band energies (21 atoms, 36 k-points, bands at 28 k-points): 18 s on 4 vCPUs (Intel Xeon).", "r²SCAN single point with band energies, 4 runs (21 atoms, 36 k-points): from 10 s (bands at 79 k-points) to 70 s (bands at 320 k-points) on 16 vCPUs, summing to 2.3 min.", "BoltzTraP2, band interpolation and Boltzmann transport (21 atoms, 9 bands, 228 irreducible k-points): 5 s on 4 vCPUs (Intel Xeon).", "Together these used 38 vCPU-minutes."]}}